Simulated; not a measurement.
{"formula": "GeSb4Se7", "space_group": "P-3m1", "property": "electronic permittivity and Born charges", "method": {"name": "HSE06 perturbation theory, with the ions held, on the structure from r²SCAN+rVV10", "program": "dft", "known_error": "In our tests of HSE06 on 19 crystals without moments, the electronic permittivity was typically 2% from the measured one, and at worst 35% too low."}, "notes": ["The structure's stability wasn't tested in HSE06.", "The remaining notes are on the crystal's structure and ground state.", "The ground state's two gaps alone don't show whether spin–orbit coupling has inverted the bands."], "caution": "Some of these results are doubtful; see the notes after them.", "structure": {"cell": {"a": 4.018, "c": 22.581}, "sites": [["Ge", "1a", 0, 0, 0], ["Sb", "2d", "1/3", "2/3", 0.1544], ["Sb", "2d", "1/3", "2/3", 0.4166], ["Se", "1b", 0, 0, 0.5], ["Se", "2c", 0, 0, 0.2227], ["Se", "2d", "1/3", "2/3", 0.652], ["Se", "2d", "1/3", "2/3", 0.9298]], "relaxed_in": "r²SCAN+rVV10", "starting_structure": "a calculated one from the Alexandria database"}, "values": {"electronic_permittivity": null, "refractive_index": null, "principal_refractive_indices": null, "birefringence": null, "reflectance_below_the_gap": null, "electronic_polarisability_Å3_per_formula_unit": null, "electronic_permittivity_tensor": null, "born_charges_e": null}, "ground_state": {"method": "r²SCAN+rVV10", "program": "dft", "energy_above_hull_meV_per_atom": 25, "magnetic_order": "none"}, "notes_on_the_results": {"notes": ["The numbers that follow are only as calculated, and are too unsure to count as results. The response to a field didn't converge with the k-points of our usual mesh, and no finer one was run.", "Electronic permittivity ε∞, with the ions held: 23.52 in the plane of a and b and 15.15 along c, with a mean of 20.73. Well below the gap and above the vibrations, the mean gives a refractive index of 4.553, and the birefringence is 0.958, with the lower index for a field along c.", "Born charges in e, as means over directions, with their range over an element's sites: Ge +5.29, Sb +5.88 to +6.19, Se −5.03 to −3.51.", "Where the gap without exact exchange is narrow or closed, as it is here, HSE06's electronic permittivity can be far off.", "Spin–orbit coupling may invert the bands, and these values, which leave it out, could then be far off.", "The remaining notes are on the crystal's structure and ground state.", "In r²SCAN+rVV10, a gap as narrow as this crystal's is often half the real one, or less."]}, "run_times": {"this_property": ["HSE06 single point (12 atoms, 36 k-points): 71 s on 16 vCPUs (AMD EPYC).", "HSE06 DFPT permittivity and Born charges with their ground state (12 atoms, 36 k-points): 15 min on 16 vCPUs (AMD EPYC).", "Together these used 4.4 vCPU-hours."]}}